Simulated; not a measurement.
{"formula": "Sn3Bi4", "space_group": "P-43m", "property": "relaxed structure and formation energy", "method": {"name": "r²SCAN+rVV10", "program": "dft"}, "notes": ["A learned potential took the relaxation's first steps, and DFT finished it. No distortion of lower symmetry was looked for, except any that an order of spins or orbitals brings, so the crystal may be unstable against one.", "The hull is built from a list of measured and predicted phases of these elements, in the same method. Most of those were relaxed by a learned potential and then loosely by DFT, which in a few left the potential's cell as it was.", "Without spin–orbit coupling, which lowers free atoms of Tl, Pb, Bi and Po, the cohesive energy is too high.", "The formation energy is relative to grey Sn and rhombohedral Bi.", "Our list of phases has no other structure of this formula, so none was compared.", "Without spin–orbit coupling, the gap in r²SCAN+rVV10 of a compound of Pb, Bi or Po can be far wider than the real one, as it is in PbTe and Bi₂Te₃.", "With spin–orbit coupling a gap in r²SCAN+rVV10 is usually too narrow, so it needn't be nearer the real one than the gap without."], "caution": "Some of these results are doubtful; see the notes after them.", "values": {"formation_energy_eV_per_atom": 0.071, "energy_above_hull_meV_per_atom": 71, "cohesive_energy_eV_per_atom": 2.87, "band_gap_eV": 0.15, "gap_is_direct": false, "least_direct_gap_eV": 0.3, "density_g_per_cm3": 7.62, "volume_Å3_per_atom": 37.09, "magnetic_order": "none", "formation_energy_with_spin_orbit_eV_per_atom": 0.096, "band_gap_with_spin_orbit_eV": 0.0, "states_at_fermi_level_with_spin_orbit_per_eV_per_atom": null, "dimensions_of_bonding": 3, "is_polar": false, "nearest_neighbours_Å": {"Sn–Bi": 2.93}, "neighbours": {"Sn": "4 Bi at 2.93 Å [tetrahedron, angles 102 to 125°]", "Bi": "3 Sn at 2.93 Å [trigonal pyramid]"}, "shortest_distances_of_other_pairs_Å": {"Bi–Bi": 3.82}, "lowest_mixture_of_other_formulas": [{"formula": "Bi", "share_of_atoms": 0.571}, {"formula": "Sn", "share_of_atoms": 0.429}], "energy_above_that_mixture_meV_per_atom": 71}, "structure": {"cell": {"a": 6.38}, "sites": [["Sn", "3c", 0, 0.5, 0.5], ["Bi", "4e", 0.2114, 0.2114, 0.2114]], "relaxed_in": "r²SCAN+rVV10", "before_relaxation": {"source": "a guess, made by putting other elements into another crystal's structure, and relaxing or resizing it with learned potentials", "space_group": "P-43m", "cell": {"a": 6.441}, "sites": [["Sn", "3c", 0, 0.5, 0.5], ["Bi", "4e", 0.2145, 0.2145, 0.2145]]}}, "notes_on_the_results": {"notes": ["The values with spin–orbit coupling rest on a further run, with no atom moved. All the others leave it out. In our tests on four compounds of Pb, formation energies lay 0.12 eV per atom below measured enthalpies on average without the coupling, and 0.03 below with it. Its states at the Fermi level have no value with spin–orbit coupling, since the mesh of k-points doesn't resolve so few.", "With a gap as narrow as this crystal's, r²SCAN+rVV10 can put the wrong valley lowest, as it does in Ge.", "The relaxed crystal is itself among the listed phases, one built by analogy with a form of Sn₃As₄.", "No moments survive from a start with parallel spins.", "The band gap is indirect, from a point near k = (0.2, 0.2, 0) to Γ. At their nearest, the two edges' k-points lie 0.28 Å⁻¹ apart. The least direct gap lies at Γ. Here k is in the reciprocal axes of the conventional cell.", "With spin–orbit coupling it has no gap, as the valence and conduction bands overlap by at least 0.06 eV."], "on_the_method": {"known_error": "On compounds with a large volume per atom in our tests, it missed measured formation enthalpies by 0.06 eV per atom and volumes by 1.7% on average. Its competing phases and elements may have used any of our builds. Put on one zero, their energies agreed within 0.13 meV per atom in nine of ten, but about one magnetic run in fifty ended in another state."}}, "run_times": {"relaxation_and_ground_state": ["The learned potential PET-MAD, first guess at the structure, which DFT may not use (7 atoms): 10 s on 4 vCPUs (AMD EPYC).", "r²SCAN+rVV10 single point, 4 runs (7 atoms): from 10 s (54 k-points, light settings) to 16 s (32 k-points, spin-polarised) on 4 vCPUs (Intel Xeon), summing to 51 s.", "r²SCAN+rVV10 relaxation, 2 runs (7 atoms): 10 s (128 k-points, 2 steps) and 24 s (5×5×5 k-mesh, 5 steps) on 4 vCPUs.", "r²SCAN+rVV10 single point with band energies, 3 runs (7 atoms, 5×5×5 k-mesh): from 7 s (bands at 17 k-points) to 24 s (bands at 37 k-points) on 4 vCPUs, summing to 45 s.", "r²SCAN+rVV10+SOC single point with band energies (7 atoms, 54 k-points, bands at 11 k-points): 11 s on 16 vCPUs (Intel Xeon).", "r²SCAN+rVV10+SOC single point with density of states (7 atoms, 5×5×5 k-mesh, 10×10×10 k-mesh for the density of states): 37 s on 16 vCPUs (Intel Xeon).", "Together these used 22 vCPU-minutes."]}}